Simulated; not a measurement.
{"formula": "AgIrVO6", "space_group": "P-31c", "property": "orbital make-up of the electronic states", "method": {"name": "r²SCAN, with Löwdin's projections of the states", "program": "our DFT code", "known_error": "In our tests on 61 crystals, our DFT code and VASP agreed within 0.05 eV on a centre and 1 point on a share nine times in ten, but another choice of orbitals often changes a share by 10 to 60% of itself, and typically moves a centre by 0.1 eV, or by 0.3 for an early metal's d and 0.7 for a metal's p."}, "notes": ["Our DFT code projects the states on free atoms' orbitals, made orthogonal by Löwdin's method, and our own script averages over energy, so counts and shares are approximate.", "A shell's centre is the mean energy of the middle 80% of its filled states, over all its element's atoms, and its marks are the means around their 10% and 90% points. Its count includes its share of the bonds, so a formally empty shell has one too.", "What a shell has below the lowest energy that is counted, as in the 2s bands of N, O and F, is left out, so its count can be short.", "Energies are from the Fermi level, and states are counted down to −12 eV. A shell may have gaps between its marks, so its centre is a mean and needn't be a level. Weight in a distant band can pull a mark far out, and the centre too.", "Densities of states are of both spins, and are converged to about 5%, except beside narrow peaks and in dips. Those at the Fermi level are averaged over about 0.1 eV, so beside a steep edge they take in its tail.", "The rest of the states lies in shells that aren't named, such as most elements' outer s, or in no orbital, as between the atoms. Most metals' empty p shells aren't projected on, so their neighbours' counts and shares take in part of that weight.", "These states are calculated without spin–orbit coupling, which would split Ir 5d.", "The remaining notes are on the crystal's structure and ground state.", "Without a U, r²SCAN can turn an insulating oxide or halide with moments into a metal.", "The magnetic orders were compared without spin–orbit coupling, which is strong on Ir, and can change which is lowest.", "r²SCAN can give a metal moments that are too large, or that the real one lacks, and can choose the wrong order."], "caution": "The crystal's structure or ground state is in some doubt; see the notes after the results.", "values": {"filled_shells": {"Ag 4d": {"electrons_per_atom": 9.5, "centre_eV": -2.55, "lower_mark_eV": -4.7, "upper_mark_eV": -0.9}, "Ir 5d": {"electrons_per_atom": 6.2, "centre_eV": -5.08, "lower_mark_eV": -7.3, "upper_mark_eV": -0.7}, "V 3d": {"electrons_per_atom": 2.9, "centre_eV": -4.38, "lower_mark_eV": -7.0, "upper_mark_eV": -1.0}, "O 2p": {"electrons_per_atom": 4.8, "centre_eV": -4.08, "lower_mark_eV": -6.9, "upper_mark_eV": -1.4}}, "states_at_the_fermi_level_per_eV_per_atom": 0.21, "mean_states_per_eV_per_atom_in_ranges_from_the_fermi_level": {"−1.5 to 0 eV": 0.49, "−0.3 to 0 eV": 0.38, "0 to 0.3 eV": 0.32, "0 to 1.5 eV": 0.44}, "shares_at_the_fermi_level_percent": {"O 2p": 42, "Ir 5d": 29, "Ag 4d": 17, "V 3d": 9, "the rest": 3}, "states_at_the_fermi_level_per_eV_per_atom_of_its_element": {"Ag 4d": 0.33, "Ir 5d": 0.55, "V 3d": 0.17, "O 2p": 0.14}}, "structure": {"cell": {"a": 5.063, "c": 9.435}, "sites": [["Ag", "2b", 0, 0, 0], ["Ir", "2c", "1/3", "2/3", 0.25], ["V", "2d", "2/3", "1/3", 0.25], ["O", "12i", 0.0072, 0.3778, 0.6395]], "relaxed_in": "r²SCAN", "starting_structure": "a calculated one from the Alexandria database"}, "ground_state": {"method": "r²SCAN", "program": "our DFT code", "energy_above_hull_meV_per_atom": 102, "magnetic_order": "antiferromagnetic"}, "notes_on_the_results": {"notes": ["Within 1.5 eV of the Fermi level the density of states, per eV and atom and averaged over about 0.1 eV, is highest (1.33) at +1.45 eV. Unaveraged, it is under 0.002, as in a gap or a very light band, from about +0.83 to +1.13 eV.", "The remaining notes are on the crystal's structure and ground state.", "In its magnetic order, a distortion shifts atoms by up to 0.03 Å, which is averaged out in the structure that is given."]}, "run_times": {"this_property": ["Our DFT code, r²SCAN single point with density of states (36 atoms, 112 k-points, 728-point k-mesh for the density of states, spin-polarised): 4.7 min on 16 vCPUs (Intel Xeon)."]}}